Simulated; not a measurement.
{"formula": "IrB", "space_group": "P4/nmm", "property": "Mössbauer parameters", "of": {"nucleus": "193Ir"}, "method": {"name": "r²SCAN", "program": "dft", "known_error": "These runs use's own PAW data, which differ from the ground state's."}, "notes": ["Spin–orbit coupling is left out, which can move the gradients at and beside Ir. In our tests it moved some heavy elements' by next to nothing, and Bi's in Bi₂Se₃ by over half."], "values": {"sites": {"Ir": {"isomer_shift_mm_per_s": 0.23, "quadrupole_splitting_mm_per_s": 0.25, "Vzz_1e21_V_per_m2": 1.64, "asymmetry": 0, "Vzz_axis": "along c"}}}, "structure": {"origin_choice": 2, "cell": {"a": 2.861, "c": 5.22}, "sites": [["Ir", "2c", 0.25, 0.25, 0.3011], ["B", "2a", 0.75, 0.25, 0]], "relaxed_in": "r²SCAN", "starting_structure": "a calculated one from the Alexandria database"}, "ground_state": {"method": "r²SCAN", "program": "dft", "energy_above_hull_meV_per_atom": 44, "magnetic_order": "none"}, "notes_on_the_results": {"notes": ["The parameters are for atoms at rest. Velocities are for the γ ray of 73 keV. The splitting has the sign of eQVzz, for the ground level's tabulated quadrupole moment Q of +751 mb (Stone, IAEA, INDC(NDS)-0833, 2021).", "At Ir, a coarser mesh of k-points changes the quadrupole splitting by 0.02 mm/s.", "By Löwdin's projections in the DFT code, Ir's d orbitals hold 7.77 electrons, and dxy + dx²−y² − (dxz + dyz)/2 − dz² is +0.23, with z along the axis of Vzz. These counts move charge from anions to cations, so they compare only between sites with like neighbours, and to about 0.03 electron. A positive imbalance makes Vzz more positive, but uneven p orbitals, which aren't counted, often outweigh it.", "The isomer shift is against Ir metal, from the density at the nucleus by a straight line that is fitted to the measured shifts of 7 sites. So few sites make the known error itself unsure, and five of them are complex ions, which we calculated in salts of our own choice.", "The remaining notes are on the crystal's structure and ground state.", "The crystal lies 44 meV per atom above another structure of this formula, one built by analogy with a form of CoB, in space group Cmcm."]}, "run_times": {"this_property": ["r²SCAN single point with electric field gradients (4 atoms, 23,520 k-points): 36 s on 4 vCPUs (Intel Xeon).", "r²SCAN single point with electric field gradients on a coarser k-mesh as a check (4 atoms, 8,624 k-points): 12 s on 4 vCPUs (Intel Xeon).", "r²SCAN single point (4 atoms, 5,054 k-points): 11 s on 4 vCPUs (AMD EPYC).", "Together these used 3.9 vCPU-minutes."]}}